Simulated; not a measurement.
{"property": "formation energy and charge levels of a defect in a 2D semiconductor or insulator", "host": "monolayer MoTe₂ (2H)", "formula": "MoTe2", "defect": "Nb on a site of Mo beside a vacancy on a site of Te", "symbol": "Nb_Mo–v_Te", "series": ["Atoms on a site of Mo, beside a vacancy on a site of Te, in monolayer MoTe₂, with what is put in changing", "Monolayers with Nb on the site of a cation beside a vacancy on the site of an anion, with the host changing"], "method": "Plane-wave PAW DFT in our DFT code, on a free-standing monolayer that repeats only in its plane, with no symmetry and no vibrations. r²SCAN+rVV10 made 105 rough relaxations in a cell of 36 sites at one k-point, from different sites, remade bonds, random moves and net spins, and from the lowest neutral shapes among 120 relaxations in the learned potential PET-MAD and in another. r²SCAN+rVV10 relaxed the lowest few at each charge in the main cell of 108 sites at Γ, and HSE06, which has no dispersion here, relaxed the lowest few of those, and each charge's shape at the next. r²SCAN+rVV10 also tried HSE06's lowest. rev-vdW-DF2 relaxed only r²SCAN+rVV10's lowest, or failing that HSE06's. Each of these three functionals has its own lattice, which is held. Forces were brought under 0.025 eV/Å. The charges from −2 to +2 were tried. The screened hybrid is a single point on HSE06's structure. It is r²SCAN with a share of exact exchange that follows the sheet's calculated screening, from 5% at short range to 100% at long range. Spin–orbit coupling is only in the values that name it, which are single points with any moment along the normal. Each listed charge's lowest state in the main cell was tested by our DFT code's search for lower electronic states. A charged cell is corrected to a lone defect by our own form of the dielectric-slab correction (after Komsa and others, Phys. Rev. X 4, 031044), with r²SCAN+rVV10's static polarisabilities and the far atoms' potentials.", "lab_check_and_known_error": "This kind missed its lab check for levels, sites and ionisation energies, and passed it for the type of doping. The levels were measured by tunnelling in Mo and W dichalcogenides on substrates, while these sheets are free, and are themselves uncertain by 0.1 to 0.35 eV. With spin–orbit shifts added, HSE06's one-electron levels missed 21 measured depths by 0.30 eV on average (14% of the gap, against a mark of 10%), mostly by being shallower, and ordered 87% of clearly different pairs rightly. Its charge transition levels missed 12 by 0.29 eV (15%), the screened hybrid's by 0.27 (14%), and both ordered only 55% rightly. HSE06 had the measured type of doping in 24 of 26 cases, and the site, shape or spin in 10 of 14, some of them measured on thicker crystals, and two hosts' ionisation energies missed by 3% on average. Before doubtful measurements were set aside those were 25 of 29, 10 of 15 and, for three hosts, 6%. No formation energy was checked against a measurement. In r²SCAN+rVV10, and mostly in Mo and W dichalcogenides, a cell about twice as large moved formation energies and levels by 0.02 eV on average (under 1% of the mean energy or gap), though a shallow carrier's can move by 0.2. In that functional VASP repeated 49 formation energies to 0.02 eV on average (0.7% of their mean size), and 99 levels to under 0.01 eV (0.3% of the gap). In 59 cases from across this kind, a search with three times the starts found an HSE06 state that was over 0.1 eV lower (4% of a typical gap) at 10 of 195 charges, by up to 0.85 eV, though at none in a Mo or W dichalcogenide.", "definitions": "A defect counts as named while its guests stay near their sites and no other atom leaves its own by most of a bond. Other defects of the same atoms, such as swaps, weren't searched in full. Charge transition levels are thermodynamic, between the lowest shapes and spins found at each charge, and include the weakly screened energy of charging a sheet in vacuum. Of the band gaps, only the screened hybrid's and G₀W₀'s have that energy too, so a level just beyond another method's edge (a negative depth) can be inside a free sheet's gap. The screened hybrid's depths can be a few tenths of an eV too large, as its gap is mostly wider than G₀W₀'s and lacks spin–orbit coupling. A substrate or a dielectric would narrow the gap, and make donors and acceptors shallower. A carrier spreads over the cell if its mean weight on the outer half of the atoms is over 60% of that on all. A charge that is only such a carrier isn't counted, and a method that doesn't hold a charge has no value for its levels. A defect that is positive at mid-gap acts as a donor, and one that is negative as an acceptor, while a neutral one may still be a deep trap. There two charges are given where a level lies within 0.1 eV, and a neutral defect's spread carrier counts as given up. The screening length is 2π times the in-plane polarisability. One-electron levels are Kohn–Sham eigenvalues above that method's valence band, aligned by the far atoms with no charge correction. They're among the ten bands on either side of the last filled one, less those that spread over the cell. Without spin or spin–orbit coupling each holds two electrons. HSE06's solid reservoirs have r²SCAN+rVV10's cells, which are scaled to its own minimum unless they hold layers, chains or molecules. In a limit that is rich in one of the host's elements, the monolayer sets the other's, and no further compound is considered. A method in which the monolayer is unstable against its elements has no such limits. Heights count from the bent sheet, and nearest atoms are in Å from the defect's middle, with z along the normal. Moments are Hirshfeld's. A small v is a vacancy.", "notes": ["Nb_Mo–v_Te(+1) is counted, in r²SCAN+rVV10 and the runs that start from it, with a net spin of 0 μB.", "Nb_Mo–v_Te(+1) has another spin within 0.05 eV in HSE06, so its spin is undecided.", "Nb_Mo–v_Te(-2) has opposed moments in HSE06, which favours them, so it may be a broken-symmetry stand-in for the true spin state. Its largest moment is 0.8 μB there, and 0.7 in r²SCAN+rVV10.", "At the charge +2, r²SCAN+rVV10 didn't hold a further hole at the defect."], "host_values": {"lattice_constants_Å": {"HSE06": [3.512], "r²SCAN+rVV10": [3.54], "rev-vdW-DF2": [3.538]}, "bonds_in_HSE06_Å": {"Mo–Te": [2.7]}, "band_gap_eV": {"HSE06": 1.57, "screened hybrid": 1.9, "r²SCAN+rVV10": 1.17, "rev-vdW-DF2": 1.11, "r²SCAN+rVV10 with spin–orbit coupling": 1.04, "G₀W₀ from r²SCAN, on HSE06's structure": 1.67}, "valence_band_from_the_vacuum_eV": {"HSE06": -5.22, "screened hybrid": -5.4, "r²SCAN+rVV10": -5.08, "rev-vdW-DF2": -5.08, "r²SCAN+rVV10 with spin–orbit coupling": -4.95}, "static_screening_length_in_r²SCAN+rVV10_Å": 67.6, "carriers_trapped_by_the_perfect_sheet": {"about": "In the same cells and methods, the sheet with no defect was searched for a pair of holes or of electrons that traps itself, from joined atoms and broken bonds, and in HSE06 for a single carrier, from a few distortions. A positive depth means that they are lower trapped than in the band, and a negative one that the state is metastable. No barrier to trapping was calculated, and none of this was checked against a measurement.", "states": [{"carriers": "an electron", "structure_in_HSE06": "No bond is made or broken. The largest moment is 0.78 μB, on Mo.", "transition": "(0/-1)", "below_the_conduction_band_eV": {"HSE06": -0.06, "screened hybrid": 0.02}}, {"carriers": "two electrons", "structure_in_HSE06": "No bond is made or broken. The largest moment is 0.80 μB, on Mo.", "transition": "(0/-2)", "below_the_conduction_band_eV": {"HSE06": -0.33, "screened hybrid": -0.24}}]}, "formation_energy_eV_per_formula_unit": {"HSE06": -1.0, "r²SCAN+rVV10": -0.66, "rev-vdW-DF2": -0.53}}, "formation_energy_when_neutral_eV": {"from bcc Nb, bcc Mo and solid Te (P3_121)": {"HSE06": 1.86, "r²SCAN+rVV10": 1.88, "rev-vdW-DF2": 1.88}, "on the two limits": "They are lower bounds, since a guest's own compounds with the host's elements may form first, which can raise them by several eV.", "Mo-rich, with Nb from bcc Nb": {"HSE06": 1.36, "r²SCAN+rVV10": 1.55, "rev-vdW-DF2": 1.61}, "Te-rich, with Nb from bcc Nb": {"HSE06": 0.86, "r²SCAN+rVV10": 1.22, "rev-vdW-DF2": 1.35}}, "energy_to_part_it_into_its_two_neutral_defects_eV": {"HSE06": 0.2, "r²SCAN+rVV10": 0.16, "rev-vdW-DF2": 0.11}, "charge_with_the_Fermi_level_at_mid_gap": {"HSE06": "-1", "screened hybrid": "-1", "r²SCAN+rVV10": "-1", "rev-vdW-DF2": "-1"}, "charges_stable_within_the_gap": {"HSE06": [0, -1], "screened hybrid": [0, -1]}, "charge_transition_levels": [{"transition": "(+1/0)", "caution": "Some of these results are doubtful; see the notes after them.", "from_the_vacuum_eV": {"HSE06": -5.43, "screened hybrid": -5.45, "r²SCAN+rVV10": -5.32, "rev-vdW-DF2": -5.3}, "above_the_valence_band_eV": {"HSE06": -0.22, "screened hybrid": -0.05, "r²SCAN+rVV10": -0.25, "rev-vdW-DF2": -0.22}, "below_the_conduction_band_eV": {"HSE06": 1.79, "screened hybrid": 1.95, "r²SCAN+rVV10": 1.42, "rev-vdW-DF2": 1.33}, "notes_on_the_results": {"caution": ["At the charge +1, r²SCAN+rVV10 has another shape or spin than HSE06, and rev-vdW-DF2 starts from that. At the charge +1 the carrier is lower when spread over the cell in HSE06 and r²SCAN+rVV10, where a higher state that holds it is counted."]}}, {"transition": "(0/-1)", "from_the_vacuum_eV": {"HSE06": -4.67, "screened hybrid": -4.65, "r²SCAN+rVV10": -4.68, "rev-vdW-DF2": -4.74, "r²SCAN+rVV10 with spin–orbit coupling": -4.64}, "above_the_valence_band_eV": {"HSE06": 0.54, "screened hybrid": 0.75, "r²SCAN+rVV10": 0.4, "rev-vdW-DF2": 0.34, "r²SCAN+rVV10 with spin–orbit coupling": 0.31}, "below_the_conduction_band_eV": {"HSE06": 1.03, "screened hybrid": 1.15, "r²SCAN+rVV10": 0.78, "rev-vdW-DF2": 0.77, "r²SCAN+rVV10 with spin–orbit coupling": 0.73}}, {"transition": "(-1/-2)", "from_the_vacuum_eV": {"HSE06": -3.44, "screened hybrid": -3.37, "r²SCAN+rVV10": -3.41, "rev-vdW-DF2": -3.32, "r²SCAN+rVV10 with spin–orbit coupling": -3.39}, "above_the_valence_band_eV": {"HSE06": 1.78, "screened hybrid": 2.03, "r²SCAN+rVV10": 1.67, "rev-vdW-DF2": 1.76, "r²SCAN+rVV10 with spin–orbit coupling": 1.56}, "below_the_conduction_band_eV": {"HSE06": -0.21, "screened hybrid": -0.12, "r²SCAN+rVV10": -0.5, "rev-vdW-DF2": -0.65, "r²SCAN+rVV10 with spin–orbit coupling": -0.52}, "notes_on_the_results": {"caution": ["In HSE06 and the screened hybrid the perfect sheet's own level for trapped electrons is deeper than this one or within 0.2 eV of it, so in this step the defect holds them little better, if at all."]}}], "agreement_of_the_methods": "HSE06, r²SCAN+rVV10 and rev-vdW-DF2 agree on the sign of the formation energy from the elements, and span 0.02 eV, or 1% of the largest. HSE06, screened hybrid, r²SCAN+rVV10 and rev-vdW-DF2 agree on its charge at mid-gap. From the vacuum, the 4 functionals' (+1/0) levels span 0.15 eV, or 10% of HSE06's gap. From the vacuum, the 4 functionals' (0/-1) levels span 0.09 eV, or 6% of HSE06's gap. From the vacuum, the 4 functionals' (-1/-2) levels span 0.12 eV, or 8% of HSE06's gap.", "states": [{"charge": 1, "method": "HSE06", "net_spin_μB": 2, "structure": "One Nb lies 0.08 Å along the normal and 0.10 Å sideways from a site of Mo, with 5 Te at 2.69, 2.72, 2.75 (×2) and 2.76 Å and 6 Mo at 3.38 (×2), 3.47, 3.58 (×2) and 3.70 Å. A site of Te is empty, and around it Mo–Mo is 3.53 Å, against 3.51 Å in the perfect sheet. The two sites are 2.71 Å apart.", "largest_moments_μB": ["Mo 0.99", "Mo 0.39", "Nb 0.29", "Mo 0.14", "Mo -0.14", "Mo 0.11", "Mo -0.09"], "Bader_charges_e": ["Nb +1.15"], "one_electron_levels_in_the_gap_eV": {"HSE06": ["0.79: up, empty, 63% on Mo, 29% on Te, 8% on Nb", "1.21: up, empty, 44% on Mo, 31% on Te, 25% on Nb", "0.36: down, empty, 60% on Mo, 28% on Te, 11% on Nb", "0.66: down, empty, 56% on Mo, 26% on Te, 18% on Nb", "1.47: down, empty, 74% on Mo, 24% on Te", "1.51: down, empty, 53% on Mo, 28% on Te, 19% on Nb"]}, "charge_correction_eV": 0.64, "nearest_atoms": ["Nb 0.03 -1.05 -0.13", "Te -1.78 -1.95 1.75", "Te 1.76 -2.04 -1.95", "Te 1.72 -1.95 1.81", "Te -1.82 -2.03 -1.89", "Te -0.02 1.08 -1.86", "Mo 1.74 2.11 -0.12", "Mo -1.80 2.17 -0.14", "Mo 3.40 -0.93 -0.06", "Mo 1.72 -3.98 -0.02", "Te -3.46 1.06 1.71", "Te 3.40 1.07 1.73", "Te -1.75 4.03 1.78", "Te 1.69 4.03 1.75", "Mo -1.78 -4.01 -0.03", "Mo -3.54 -0.97 -0.06"], "next_states_found": [{"higher_by_eV": {"HSE06": 0.01}, "net_spin_μB": 0, "structure": "One Nb lies 0.33 Å sideways from a site of Mo, with 5 Te at 2.72 and 2.80 (×4) Å and 4 Mo at 3.08 (×2) and 3.52 (×2) Å. A site of Te is empty, and around it Mo–Mo is 3.17 Å, against 3.51 Å in the perfect sheet. The two sites are 2.71 Å apart."}]}, {"charge": 0, "method": "HSE06", "net_spin_μB": 1, "structure": "One Nb lies 0.29 Å sideways from a site of Mo, with 5 Te at 2.72 and 2.79 (×4) Å and 6 Mo at 3.13 (×2), 3.51 (×2) and 3.81 (×2) Å. A site of Te is empty, and around it Mo–Mo is 3.18 Å, against 3.51 Å in the perfect sheet. The two sites are 2.71 Å apart.", "largest_moments_μB": ["Mo 0.48", "Mo 0.48", "Nb 0.08", "Mo -0.08", "Mo -0.08", "Mo 0.06"], "Bader_charges_e": ["Nb +1.10"], "one_electron_levels_in_the_gap_eV": {"HSE06": ["1.36: up, empty, 66% on Mo, 28% on Te, 6% on Nb", "1.48: up, empty, 75% on Mo, 23% on Te", "0.61: down, empty, 60% on Mo, 29% on Te, 11% on Nb", "1.45: down, empty, 65% on Mo, 29% on Te, 6% on Nb"], "r²SCAN+rVV10 with spin–orbit coupling": ["0.15: empty", "0.94 (×2): empty"]}, "nearest_atoms": ["Nb 0.00 -0.87 -0.09", "Te -1.73 -2.09 1.73", "Te 1.73 -2.09 1.72", "Mo 1.59 1.83 -0.18", "Mo -1.59 1.83 -0.18", "Te -1.74 -2.17 -1.82", "Te 1.74 -2.17 -1.82", "Te 0.00 0.91 -2.14", "Te 3.34 0.90 1.69", "Te -3.34 0.90 1.69", "Te 1.68 3.79 1.68", "Te -1.68 3.80 1.68", "Mo -3.50 -1.11 -0.07", "Mo 3.50 -1.12 -0.07", "Mo -1.80 -4.22 -0.01", "Mo 1.80 -4.22 -0.01"], "next_states_found": [{"higher_by_eV": {"HSE06": 0.09}, "net_spin_μB": 1, "structure": "One Nb lies 0.06 Å along the normal from a site of Mo, with 5 Te at 2.72 (×3) and 2.75 (×2) Å and 6 Mo at 3.47 (×2), 3.50 (×2) and 3.52 (×2) Å. A site of Te is empty, and around it Mo–Mo is 3.46 Å, against 3.51 Å in the perfect sheet. The two sites are 2.71 Å apart."}, {"higher_by_eV": {"HSE06": 0.3}, "net_spin_μB": 3, "structure": "One Nb lies 0.05 Å along the normal from a site of Mo, with 5 Te at 2.72 (×3) and 2.74 (×2) Å and 6 Mo at 3.49 (×4) and 3.61 (×2) Å. A site of Te is empty, and around it Mo–Mo is 3.84 Å, against 3.51 Å in the perfect sheet. The two sites are 2.70 Å apart."}]}, {"charge": -1, "method": "HSE06", "net_spin_μB": 0, "structure": "One Nb lies 0.06 Å along the normal and 0.19 Å sideways from a site of Mo, with 5 Te at 2.73, 2.75 (×2) and 2.77 (×2) Å and 6 Mo at 3.23 (×2), 3.50 (×2) and 3.67 (×2) Å. A site of Te is empty, and around it Mo–Mo is 3.19 Å, against 3.51 Å in the perfect sheet. The two sites are 2.71 Å apart.", "Bader_charges_e": ["Nb +1.12"], "one_electron_levels_in_the_gap_eV": {"HSE06": ["1.54: empty, 72% on Mo, 24% on Te"], "r²SCAN+rVV10 with spin–orbit coupling": ["1.01 (×2): empty"]}, "charge_correction_eV": 0.65, "nearest_atoms": ["Nb 0.00 -0.92 -0.14", "Te -1.72 -2.04 1.72", "Te 1.72 -2.04 1.72", "Mo -1.59 1.89 -0.17", "Mo 1.59 1.89 -0.17", "Te 0.00 0.96 -2.12", "Te -1.75 -2.14 -1.88", "Te 1.75 -2.14 -1.88", "Te 3.34 0.93 1.68", "Te -3.34 0.93 1.68", "Te -1.68 3.85 1.69", "Te 1.68 3.85 1.69", "Mo -3.49 -1.08 -0.08", "Mo 3.49 -1.09 -0.08", "Mo -1.75 -4.15 -0.03", "Mo 1.75 -4.15 -0.03"], "next_states_found": [{"higher_by_eV": {"HSE06": 0.31}, "net_spin_μB": 2, "structure": "One Nb lies 0.05 Å along the normal from a site of Mo, with 5 Te at 2.72 (×3) and 2.74 (×2) Å and 6 Mo at 3.48 (×2), 3.51 (×2) and 3.59 (×2) Å. A site of Te is empty, and around it Mo–Mo is 3.73 Å, against 3.51 Å in the perfect sheet. The two sites are 2.71 Å apart."}]}, {"charge": -2, "method": "HSE06", "net_spin_μB": 1, "structure": "One Nb lies 0.21 Å sideways from a site of Mo, with 5 Te at 2.73, 2.75 (×2) and 2.77 (×2) Å and 6 Mo at 3.26 (×2), 3.51 (×2) and 3.69 (×2) Å. A site of Te is empty, and around it Mo–Mo is 3.45 Å, against 3.51 Å in the perfect sheet. The two sites are 2.71 Å apart.", "largest_moments_μB": ["Mo 0.81", "Mo 0.81", "Mo -0.31", "Nb -0.17", "Mo -0.12", "Mo -0.12"], "Bader_charges_e": ["Nb +1.10"], "one_electron_levels_in_the_gap_eV": {"HSE06": ["0.02: up, filled, 61% on Mo, 32% on Te, 7% on Nb", "0.11: up, filled, 70% on Mo, 26% on Te", "0.49: up, filled, 67% on Mo, 29% on Te", "0.02: down, filled, 60% on Mo, 31% on Te, 9% on Nb", "0.14: down, filled, 71% on Mo, 25% on Te", "0.27: down, filled, 56% on Mo, 24% on Te, 20% on Nb"], "r²SCAN+rVV10 with spin–orbit coupling": ["0.09 (×2): filled", "0.15: filled", "0.56: filled"]}, "charge_correction_eV": 2.62, "nearest_atoms": ["Nb 0.00 -0.91 -0.12", "Te 1.73 -2.04 1.73", "Te -1.72 -2.04 1.73", "Te 0.00 0.98 -2.08", "Te 1.74 -2.14 -1.86", "Te -1.74 -2.14 -1.86", "Mo -1.72 1.86 -0.21", "Mo 1.73 1.86 -0.21", "Te -1.70 3.83 1.66", "Te 1.70 3.83 1.65", "Te 3.38 0.91 1.70", "Te -3.38 0.91 1.70", "Mo 1.76 -4.15 -0.02", "Mo -1.75 -4.16 -0.02", "Mo -3.51 -1.10 -0.08", "Mo 3.51 -1.10 -0.08"]}], "lowest_neutral_shapes_of_the_search": [{"method": "r²SCAN+rVV10, roughly, in the small cell", "above_the_lowest_eV": 0.0, "net_spin_μB": 1, "structure": "One Nb lies 0.30 Å sideways from a site of Mo, with 5 Te at 2.73 and 2.80 (×4) Å and 4 Mo at 3.17 (×2), 3.53 and 3.56 Å. A site of Te is empty, and around it Mo–Mo is 3.23 Å, against 3.54 Å in the perfect sheet. The two sites are 2.71 Å apart."}, {"method": "r²SCAN+rVV10, roughly, in the small cell", "above_the_lowest_eV": 0.06, "net_spin_μB": 1, "structure": "One Nb lies on a site of Mo, with 5 Te at 2.74 (×3) and 2.76 (×2) Å and 6 Mo at 3.49 (×2), 3.52, 3.55 (×2) and 3.57 Å. A site of Te is empty, and around it Mo–Mo is 3.50 Å, against 3.54 Å in the perfect sheet. The two sites are 2.71 Å apart."}, {"method": "r²SCAN+rVV10, roughly, in the small cell", "above_the_lowest_eV": 0.4, "net_spin_μB": 3, "structure": "One Nb lies 0.11 Å sideways from a site of Mo, with 5 Te at 2.70, 2.74 (×2) and 2.77 (×2) Å and 5 Mo at 3.40, 3.43, 3.56 (×2) and 3.63 Å. A site of Te is empty, and around it Mo–Mo is 3.79 Å, against 3.54 Å in the perfect sheet. The two sites are 2.72 Å apart."}, {"method": "r²SCAN+rVV10, roughly, in the small cell", "above_the_lowest_eV": 0.41, "net_spin_μB": 1, "structure": "One Te lies 1.79 Å inwards and 0.09 Å sideways from a site of Te, with 2 Mo at 2.56 and 2.61 Å and 1 Nb at 2.72 Å. One Nb lies 0.73 Å sideways from a site of Mo, with 5 Te at 2.72 Å and 4 Mo at 2.99, 3.02, 3.47 and 3.49 Å. A site of Te is empty, and around it Mo–Mo is 4.44 Å, against 3.54 Å in the perfect sheet. Of the host's atoms, these have drawn together: Mo–Mo from 3.54 to 3.07 Å, Mo–Mo from 3.54 to 3.13 Å and Te–Te from 3.59 to 3.14 Å."}], "run_times": ["r²SCAN+rVV10 single point in our DFT code (36 atoms): 14 s on 4 vCPUs (AMD EPYC).", "r²SCAN+rVV10 rough relaxations of the search, up to eight in turn, in our DFT code, 25 runs (35 atoms): 59 to 2,085 s each on 4 vCPUs (AMD EPYC, Intel Xeon).", "relaxations with a learned potential, and not DFT (35 atoms): 6 s on one shared H100.", "relaxations with the learned potential PET-MAD, and not DFT (35 atoms): 59 s on 16 vCPUs (Intel Xeon).", "r²SCAN+rVV10 single point in our DFT code, 6 runs (107 to 108 atoms): 43 to 285 s each on 16 vCPUs (AMD EPYC, Intel Xeon).", "r²SCAN+rVV10 relaxation in our DFT code, 14 runs (107 atoms): 82 to 415 s each on 16 vCPUs (AMD EPYC, Intel Xeon).", "HSE06 single point in our DFT code (108 atoms): 14 s on one H100.", "HSE06 relaxation in our DFT code, 9 runs (107 atoms): 13 to 29 s each on one H200.", "HSE06 relaxation in our DFT code, 3 runs (107 atoms): 279 to 803 s each on 16 vCPUs (Intel Xeon).", "HSE06 search for a lower electronic state in our DFT code, 3 runs (107 atoms): 61 to 74 s each on one H200.", "HSE06 search for a lower electronic state in our DFT code, 3 runs (107 atoms): 54 to 169 s each on one H100.", "r²SCAN+rVV10 search for a lower electronic state in our DFT code, 4 runs (107 atoms): 333 to 1,154 s each on 16 vCPUs (AMD EPYC).", "screened hybrid single point in our DFT code (108 atoms): 31 s on one H200.", "screened hybrid single point with a search for a lower electronic state in our DFT code, 3 runs (107 atoms): 46 to 146 s each on one H200.", "rev-vdW-DF2 single point in our DFT code (108 atoms): 26 s on 16 vCPUs (AMD EPYC).", "rev-vdW-DF2 relaxation with a search for a lower electronic state in our DFT code, 4 runs (107 atoms): 53 to 277 s each on 16 vCPUs (AMD EPYC).", "r²SCAN+rVV10 spin–orbit single point in our DFT code (108 atoms): 15 s on one H200.", "r²SCAN+rVV10 spin–orbit single point with a search for a lower electronic state in our DFT code, 3 runs (107 atoms): 20 to 54 s each on one H200.", "screened hybrid single point with a search for a lower electronic state in our DFT code (107 atoms): 147 s on one H100.", "r²SCAN+rVV10 spin–orbit single point with a search for a lower electronic state in our DFT code (107 atoms): 1,494 s on 32 vCPUs (Intel Xeon)."]}